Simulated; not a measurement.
{"formula": "BaNi2Al9", "space_group": "P6/mmm", "property": "shifts of the vibrations at Γ with pressure", "method": {"name": "harmonic modes at Γ, from force constants by perturbation theory in r²SCAN, in cells with 2% less and more volume, with the shape and atoms relaxed", "program": "The DFT code, with our own scripts for the modes and their slopes", "known_error": "In our only test on a metal, Sb, the slope was nearly twice the measured one, while in 14 insulators without moments, half of 62 measured slopes, all under 10 cm⁻¹ per GPa, were met within 0.4."}, "notes": ["A Grüneisen parameter is −d ln ν/d ln V, and a slope is that times the frequency over the bulk modulus, both at zero pressure and 0 K.", "In our tests, two codes' Grüneisen parameters differed by up to 0.15 for lines above 170 cm⁻¹, and mostly by up to 0.4 for those from 90 to 150, and none under 90 was compared. For a line near 90 cm⁻¹ that pressure softens fast, they were −5.9 and −4.4.", "In our tests on 20 non-magnetic metals in r²SCAN, 1.5 times the k-points along each axis changed the highest line's Grüneisen parameter by 3% or less in 18, and by 10 and 14% in the other two.", "The k-points can move a metal's low modes far: in our tests a denser mesh raised one by half in one metal, and made a large imaginary one real in another."], "caution": "Some of these results are doubtful; see the notes after them.", "values": {"highest_mode_slope_cm-1_per_GPa": 8.1, "highest_mode_gruneisen_parameter": 1.55, "least_gruneisen_parameter_of_modes_from_50_cm-1": 0.84, "modes": [{"frequency_cm-1": 68, "symmetry": "B1u", "allowed_in": "neither Raman nor infrared", "gruneisen_parameter": 3.0, "slope_cm-1_per_GPa": 2.3, "kinetic_energy_and_motion": "Al 100%"}, {"frequency_cm-1": 76, "symmetry": "E1u", "allowed_in": "infrared", "gruneisen_parameter": 1.9, "slope_cm-1_per_GPa": 1.7, "kinetic_energy_and_motion": "Ba 69%, Ni 17%"}, {"frequency_cm-1": 95, "symmetry": "A2u", "allowed_in": "infrared", "gruneisen_parameter": 2.0, "slope_cm-1_per_GPa": 2.2, "kinetic_energy_and_motion": "Ba 72%"}, {"frequency_cm-1": 143, "symmetry": "B1g", "allowed_in": "neither Raman nor infrared", "gruneisen_parameter": 1.4, "slope_cm-1_per_GPa": 2.4, "kinetic_energy_and_motion": "Ni 82%, Al 18%"}, {"frequency_cm-1": 169, "symmetry": "E1u", "allowed_in": "infrared", "gruneisen_parameter": 1.0, "slope_cm-1_per_GPa": 2.0, "kinetic_energy_and_motion": "Al 87%"}, {"frequency_cm-1": 183, "symmetry": "A2u", "allowed_in": "infrared", "gruneisen_parameter": 1.63, "slope_cm-1_per_GPa": 3.5, "kinetic_energy_and_motion": "Al 50%, Ni 50%"}, {"frequency_cm-1": 190, "symmetry": "E2u", "allowed_in": "neither Raman nor infrared", "gruneisen_parameter": 1.58, "slope_cm-1_per_GPa": 3.5, "kinetic_energy_and_motion": "Al 100%"}, {"frequency_cm-1": 196, "symmetry": "A2g", "allowed_in": "neither Raman nor infrared", "gruneisen_parameter": 1.48, "slope_cm-1_per_GPa": 3.4, "kinetic_energy_and_motion": "Al 100%"}, {"frequency_cm-1": 203, "symmetry": "E2g", "allowed_in": "Raman", "gruneisen_parameter": 1.48, "slope_cm-1_per_GPa": 3.5, "kinetic_energy_and_motion": "Al 76%, Ni 24%"}, {"frequency_cm-1": 227, "symmetry": "E1u", "allowed_in": "infrared", "gruneisen_parameter": 1.54, "slope_cm-1_per_GPa": 4.1, "kinetic_energy_and_motion": "Al 73%, Ni 25%"}, {"frequency_cm-1": 243, "symmetry": "E1g", "allowed_in": "Raman", "gruneisen_parameter": 1.64, "slope_cm-1_per_GPa": 4.6, "kinetic_energy_and_motion": "Al 100%"}, {"frequency_cm-1": 245, "symmetry": "E2g", "allowed_in": "Raman", "gruneisen_parameter": 1.77, "slope_cm-1_per_GPa": 5.1, "kinetic_energy_and_motion": "Ni 58%, Al 42%"}, {"frequency_cm-1": 264, "symmetry": "E1u", "allowed_in": "infrared", "gruneisen_parameter": 1.54, "slope_cm-1_per_GPa": 4.7, "kinetic_energy_and_motion": "Al 95%"}, {"frequency_cm-1": 270, "symmetry": "E2g", "allowed_in": "Raman", "gruneisen_parameter": 1.44, "slope_cm-1_per_GPa": 4.5, "kinetic_energy_and_motion": "Al 82%, Ni 18%"}, {"frequency_cm-1": 276, "symmetry": "B1u", "allowed_in": "neither Raman nor infrared", "gruneisen_parameter": 2.15, "slope_cm-1_per_GPa": 6.9, "kinetic_energy_and_motion": "Al 100%"}, {"frequency_cm-1": 279, "symmetry": "E2u", "allowed_in": "neither Raman nor infrared", "gruneisen_parameter": 1.61, "slope_cm-1_per_GPa": 5.2, "kinetic_energy_and_motion": "Al 100%"}, {"frequency_cm-1": 283, "symmetry": "B1g", "allowed_in": "neither Raman nor infrared", "gruneisen_parameter": 1.47, "slope_cm-1_per_GPa": 4.8, "kinetic_energy_and_motion": "Al 82%, Ni 18%"}, {"frequency_cm-1": 299, "symmetry": "B2u", "allowed_in": "neither Raman nor infrared", "gruneisen_parameter": 0.84, "slope_cm-1_per_GPa": 2.9, "kinetic_energy_and_motion": "Al 100%"}, {"frequency_cm-1": 307, "symmetry": "A2u", "allowed_in": "infrared", "gruneisen_parameter": 1.69, "slope_cm-1_per_GPa": 6.0, "kinetic_energy_and_motion": "Al 88%"}, {"frequency_cm-1": 315, "symmetry": "A1g", "allowed_in": "Raman", "gruneisen_parameter": 0.93, "slope_cm-1_per_GPa": 3.4, "kinetic_energy_and_motion": "Al 100%"}, {"frequency_cm-1": 436, "symmetry": "B2u", "allowed_in": "neither Raman nor infrared", "gruneisen_parameter": 1.41, "slope_cm-1_per_GPa": 7.2, "kinetic_energy_and_motion": "Al 100%"}, {"frequency_cm-1": 450, "symmetry": "E1u", "allowed_in": "infrared", "gruneisen_parameter": 1.55, "slope_cm-1_per_GPa": 8.1, "kinetic_energy_and_motion": "Al 82%, Ni 18%"}], "bulk_modulus_GPa": 86, "percent_change_of_axes_for_1_percent_of_volume": {"a": 0.33, "c": 0.34}}, "structure": {"cell": {"a": 7.907, "c": 3.954}, "sites": [["Ba", "1a", 0, 0, 0], ["Ni", "2c", "1/3", "2/3", 0], ["Al", "3f", 0.5, 0, 0], ["Al", "6m", 0.2145, 0.429, 0.5]], "relaxed_in": "r²SCAN", "starting_structure": "a calculated one from the Materials Project"}, "ground_state": {"method": "r²SCAN", "program": "dft", "energy_above_hull_meV_per_atom": 0, "magnetic_order": "none"}, "notes_on_the_results": {"notes": ["If it's really a metal, free electrons largely hide the infrared lines.", "A separate calculation of its harmonic spectrum, by frozen waves, found no imaginary mode at its own wavevectors."]}, "run_times": {"this_property": ["r²SCAN relaxation in a fixed cell, 7 runs (12 atoms, 637 k-points): from 7 s (1 step) to 14 s (3 steps) on 16 vCPUs (AMD EPYC), summing to 67 s.", "r²SCAN DFPT Γ-point phonons with their ground state, 3 runs (12 atoms, 637 k-points): 6.3 to 10 min each on 16 vCPUs (AMD EPYC), summing to 25 min.", "Together these used 6.9 vCPU-hours."]}}